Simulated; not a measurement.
{"formula": "Ca2ScNbO6", "space_group": "P2_1/c", "property": "Bader charges", "method": {"name": "r²SCAN, with Bader's analysis of the density", "program": "our DFT code", "known_error": "In our tests on over 100 crystals, our DFT code's and VASP's mean charges of an element differed by 0.01 e in the median, and by about 0.3 e at most, in perchlorates, where our DFT code's match a calculation with all the electrons."}, "notes": ["A Bader charge is not an oxidation state: in a salt it's usually smaller, and in an alloy it also counts how the atoms share the space.", "Our own script averages the atoms' charges, and gives any maximum of the density on a bond between two like atoms of a non-metal or metalloid to those atoms.", "The remaining notes are on the crystal's structure and ground state.", "In a wide-gap oxide of Ti, V, Nb, Ta, Mo or W, the gap in r²SCAN is typically 0 to 15% below the measured edge of absorption, by our tests."], "values": {"mean_charges_e": {"Ca": 1.6, "Sc": 2.1, "Nb": 2.86, "O": -1.36}, "mean_basin_volumes_Å3": {"Ca": 11.6, "Sc": 8.2, "Nb": 8.8, "O": 13.6}}, "structure": {"cell": {"a": 5.485, "b": 5.658, "c": 9.581, "beta": 124.96}, "sites": [["Ca", "4e", 0.2615, 0.0516, 0.7486], ["Sc", "2a", 0, 0, 0], ["Nb", "2d", 0.5, 0, 0.5], ["O", "4e", 0.1591, 0.0339, 0.2571], ["O", "4e", 0.2576, 0.6962, 0.0495], ["O", "4e", 0.3604, 0.2104, 0.0539]], "relaxed_in": "r²SCAN", "starting_structure": "a calculated one from the Materials Project"}, "ground_state": {"method": "r²SCAN", "program": "our DFT code", "energy_above_hull_meV_per_atom": 0, "magnetic_order": "none"}, "run_times": {"this_property": ["Our DFT code, r²SCAN single point with Bader charges (20 atoms, 150 k-points): 11 s on 16 vCPUs (AMD EPYC)."]}}